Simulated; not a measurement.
{"formula": "CuSbS2", "space_group": "Pnma", "property": "the optical frequencies, with the atoms that move in each", "method": {"name": "lattice dynamics at Γ, starting from the crystal as relaxed in LAK", "program": "VASP 6.6.1", "run_in": "LAK", "as_run": ["VASP calculated the vibrations at Γ from displacements in LAK, for the relaxed crystal."], "in_general": "The harmonic frequencies at the zone centre of the primitive cell are calculated in the ground state's own method and magnetic order, for a metal or an insulator. They leave out the longitudinal shift, anharmonicity and the rest of the zone, so they can't show that a crystal is stable. Against 15 or more crystals' measurements, r²SCAN's and HSE06's highest frequency was typically 2 or 3% off, more if soft. Our DFT code gives the force constants, or VASP the forces on displaced atoms, from which our own scripts take them. The scripts impose the crystal's symmetry and the acoustic sum rule, and find the modes."}, "notes": ["VASP calculated the vibrations at Γ from displacements in LAK, for the relaxed crystal."], "structure": {"cell": {"a": 6.206, "b": 3.859, "c": 15.438}, "sites": [["Cu", "4c", 0.2448, 0.25, 0.1764], ["Sb", "4c", 0.2612, 0.25, 0.9228], ["S", "4c", 0.1215, 0.25, 0.3202], ["S", "4c", 0.3782, 0.25, 0.6065]], "relaxed_in": "LAK", "starting_structure": "a measured one from the Crystallography Open Database"}, "values": {"lowest_optical_vibration_at_Γ_in_cm⁻¹": 33, "highest_vibration_at_Γ_without_the_longitudinal_shift_in_cm⁻¹": 342}, "notes_on_the_results": {"notes": ["Optical vibrations at Γ in cm⁻¹, each with the element that has the largest share of its kinetic energy: 33 (56% Sb), 36 (39% Cu), 42 (70% Sb), 43 (57% Sb), 46 (61% Sb), 50 (75% Sb), 65 (51% Sb), 67 (69% Cu), 68 (67% Cu), 69 (45% Cu), 74 (51% Cu), 74 (57% Cu), 79 (65% Cu), 100 (65% Sb), 100 (70% Sb), 117 (73% Cu), 121 (80% Cu), 124 (61% Cu), 125 (44% Cu), 130 (66% Cu), 131 (61% Cu), 156 (81% S), 157 (51% S), 164 (73% S), 165 (80% S), 200 (86% S), 202 (85% S), 213 (79% S), 223 (86% S), 231 (83% S), 233 (83% S), 235 (78% S), 237 (85% S), 241 (81% S), 243 (79% S), 266 (89% S), 267 (91% S), 285 (85% S), 287 (84% S), 309 (86% S), 309 (87% S), 337 (87% S), 338 (89% S), 341 (87% S), 342 (85% S). In a polar crystal these are the transverse frequencies.", "Each element's frequency in cm⁻¹, if one of its atoms moved in every primitive cell, all in step, with the other atoms held, as a root mean square over sites and directions: Cu 120, Sb 132 and S 237. That leaves out the forces between an atom and its own copies, the nearest 3.9 Å away, so an atom that moved alone could be far faster. The root mean square of all the frequencies at Γ, with the three acoustic ones as zero, is 190 cm⁻¹."]}, "run_times": {"this_calculation": ["VASP, LAK forces in one displaced cell for Γ phonons, 32 runs (16 atoms): from 4.6 min (80 k-points) to 43 min (264 k-points) on 16 vCPUs, summing to 8.1 h."]}}